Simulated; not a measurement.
{"formula": "ZnS2O6·6H2O", "space_group": "P-1", "property": "relaxed structure and formation energy", "method": {"name": "r²SCAN+rVV10", "program": "dft", "known_error": "On molecular and organic crystals with hydrogen in our tests, none with a Hubbard U, it put 14 formation energies 0.1 eV per atom below their measured enthalpies, and made volumes 5% too small, on average. Its competing phases and elements may have used any of our builds. Put on one zero, their energies agreed within 0.13 meV per atom in nine of ten, but about one magnetic run in fifty ended in another state."}, "notes": ["The hull is built from a list of measured and predicted phases of these elements, in the same method. Most of those were relaxed by a learned potential and then loosely by DFT, which in a few left the potential's cell as it was.", "The formation energy leaves out zero-point energy, which matters with so much hydrogen.", "The cohesive energy is relative to free atoms, and not to free molecules.", "A label such as H1 counts that element's sites, in the structure's order.", "The formation energy is relative to hcp Zn, H₂ molecules, orthorhombic S₈ and O₂ molecules.", "Our list of phases has no other structure of this formula, so none was compared.", "In a crystal of molecules, the gap in r²SCAN+rVV10 was typically 35 to 45% narrower than by G₀W₀ in our tests."], "structure": {"cell": {"a": 6.299, "b": 6.761, "c": 6.663, "alpha": 101.69, "beta": 94.69, "gamma": 95.03}, "sites": [["Zn", "1a", 0, 0, 0], ["H", "2i", 0.075, 0.4121, 0.1732], ["H", "2i", 0.1919, 0.8467, 0.301], ["H", "2i", 0.1709, 0.6652, 0.8417], ["H", "2i", 0.193, 0.0797, 0.3963], ["H", "2i", 0.2977, 0.1402, 0.8044], ["H", "2i", 0.4017, 0.156, 0.0277], ["S", "2i", 0.5057, 0.5461, 0.3547], ["O", "2i", 0.0354, 0.6956, 0.8953], ["O", "2i", 0.123, 0.9679, 0.2899], ["O", "2i", 0.2919, 0.6023, 0.3065], ["O", "2i", 0.3031, 0.0695, 0.9183], ["O", "2i", 0.3248, 0.285, 0.6048], ["O", "2i", 0.4421, 0.6333, 0.7871]], "relaxed_in": "r²SCAN+rVV10", "before_relaxation": {"source": "a calculated one from the Materials Project", "space_group": "P-1", "cell": {"a": 6.541, "b": 6.749, "c": 7.022, "alpha": 101.81, "beta": 96.43, "gamma": 94.65}, "sites": [["Zn", "1a", 0, 0, 0], ["H", "2i", 0.057, 0.4023, 0.1897], ["H", "2i", 0.1827, 0.8313, 0.2933], ["H", "2i", 0.1841, 0.6763, 0.8289], ["H", "2i", 0.2021, 0.0668, 0.3896], ["H", "2i", 0.2989, 0.1527, 0.8195], ["H", "2i", 0.3911, 0.1827, 0.0426], ["S", "2i", 0.4934, 0.5464, 0.3584], ["O", "2i", 0.0544, 0.7005, 0.8847], ["O", "2i", 0.1234, 0.9595, 0.2856], ["O", "2i", 0.2764, 0.5829, 0.312], ["O", "2i", 0.2939, 0.0934, 0.936], ["O", "2i", 0.3585, 0.2704, 0.606], ["O", "2i", 0.4451, 0.6299, 0.776]]}}, "values": {"formation_energy_eV_per_atom": -1.197, "energy_above_hull_meV_per_atom": 34, "cohesive_energy_eV_per_atom": 3.79, "band_gap_eV": 5.84, "gap_is_direct": false, "least_direct_gap_eV": 6.05, "density_g_per_cm3": 2.01, "volume_Å3_per_atom": 10.2, "magnetic_order": "none", "dimensions_of_bonding": 0, "is_polar": false, "nearest_neighbours_Å": {"H–O": 0.97, "S–O": 1.46, "Zn–O": 2.07}, "neighbours": {"Zn": "6 O (4 at 2.07 and 2 at 2.08 Å) [ZnO₆ octahedron]", "H1, H2, H3, H4, H5 and H6": "1 O at 0.97 Å, facing 1 O at 1.80 to 1.84 Å (O–H···O 167 to 178°)", "S": "3 O at 1.46 Å and 1 S at 2.16 Å", "O1, O2 and O4": "2 H at 0.97 Å (106 to 108° apart) and 1 Zn at 2.07 to 2.08 Å", "O3, O5 and O6": "1 S at 1.46 Å"}, "lowest_mixture_of_other_formulas": [{"formula": "(H3O)4(SO4)2·9H2O", "space_group": "Cm", "share_of_atoms": 0.654, "formation_energy_eV_per_atom": -1.133, "structure_is_from": "the Materials Project"}, {"formula": "ZnSO4·H2O", "space_group": "C2/c", "share_of_atoms": 0.333, "formation_energy_eV_per_atom": -1.469, "structure_is_from": "the Materials Project"}, {"formula": "S", "share_of_atoms": 0.012}], "energy_above_that_mixture_meV_per_atom": 34}, "measured": ["Measured on ZnS2O6(H2O)6 (phase not stated): formation enthalpy -735.2 kcal/mol, or -1.181 eV/atom (298 K).", "Measured on ZnS2O6(H2O)6 (phase not stated): formation enthalpy -735.2 kcal/mol (298 K).", "Measured: volume 10.69 Å³/atom (diffraction)."], "notes_on_the_results": {"notes": ["DFT reaches this structure both by itself and after a learned potential has taken the relaxation's first steps. No distortion of lower symmetry was looked for, except any that an order of spins or orbitals brings, so the crystal may be unstable against one.", "The strongest bonds, judged by their lengths, form separate ZnO₆H₁₂ and S₂O₆ groups, and the shortest contact between those is H–O at 1.80 Å. Between atoms other than H it is O–O at 2.76 Å.", "No moments survive from a start with parallel spins.", "The band gap is indirect, from a point near k = (0.46, 0.43, −0.23) to a point near k = (0.02, 0.12, −0.25). The least direct gap lies at a point near k = (0.05, 0.17, −0.26). Here k is in the reciprocal axes of the conventional cell."]}, "run_times": {"relaxation_and_ground_state": ["The learned potential PET-MAD, first guess at the structure, which DFT may not use (27 atoms): 15 s on 4 vCPUs (Intel Xeon).", "r²SCAN+rVV10 single point, 2 runs (27 atoms, 36 k-points, spin-polarised): 7 to 8 s each on 16 vCPUs (AMD EPYC).", "r²SCAN+rVV10 relaxation, 4 runs (27 atoms): from 9 s (24 k-points, 5 steps) to 26 s (36 k-points, 14 steps) on 16 vCPUs (AMD EPYC), summing to 61 s.", "r²SCAN+rVV10 single point with band energies, 3 runs (27 atoms, 36 k-points): from 8 s (bands at 38 k-points) to 14 s (bands at 15 k-points) on 16 vCPUs, summing to 34 s.", "Together these used 30 vCPU-minutes."]}}